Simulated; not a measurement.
{"formula": "LiHfAl6", "space_group": "P4/mmm", "property": "Bader charges", "method": {"name": "r²SCAN, with Bader's analysis of the density", "program": "our DFT code", "known_error": "In our tests on over 100 crystals, our DFT code's and VASP's mean charges of an element differed by 0.01 e in the median, and by about 0.3 e at most, in perchlorates, where our DFT code's match a calculation with all the electrons."}, "notes": ["Sites are numbered by element in the order of the structure's list, and are given only where an element's atoms differ by 0.05 e or more.", "A Bader charge is not an oxidation state: in a salt it's usually smaller, and in an alloy it also counts how the atoms share the space.", "Our own script averages the atoms' charges, and gives any maximum of the density on a bond between two like atoms of a non-metal or metalloid to those atoms.", "Electrons between the atoms, as in an electride, count as an atom's unless the density has a maximum there.", "The values leave out spin–orbit coupling."], "values": {"mean_charges_e": {"Li": 0.85, "Hf": 0.71, "Al": -0.26}, "charges_of_unlike_sites_e": {"Al1": -0.46, "Al2": -0.3, "Al3": -0.2}, "mean_basin_volumes_Å3": {"Li": 3.3, "Hf": 17.1, "Al": 18.4}}, "structure": {"cell": {"a": 4.023, "c": 8.091}, "sites": [["Li", "1a", 0, 0, 0], ["Hf", "1b", 0, 0, 0.5], ["Al", "1c", 0.5, 0.5, 0], ["Al", "1d", 0.5, 0.5, 0.5], ["Al", "4i", 0, 0.5, 0.242]], "relaxed_in": "r²SCAN", "starting_structure": "a calculated one from the Alexandria database"}, "ground_state": {"method": "r²SCAN", "program": "our DFT code", "energy_above_hull_meV_per_atom": 13, "magnetic_order": "none"}, "run_times": {"this_property": ["Our DFT code, r²SCAN single point with Bader charges (8 atoms, 648 k-points): 9 s on 4 vCPUs (Intel Xeon)."]}}